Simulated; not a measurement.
{"formula": "Y3CuS", "space_group": "Pnma", "property": "orbital make-up of the electronic states", "method": {"name": "r²SCAN, with Löwdin's projections of the states", "program": "our DFT code", "known_error": "In our tests on 61 crystals, our DFT code and VASP agreed within 0.05 eV on a centre and 1 point on a share nine times in ten, but another choice of orbitals often changes a share by 10 to 60% of itself, and typically moves a centre by 0.1 eV, or by 0.3 for an early metal's d and 0.7 for a metal's p."}, "notes": ["Our DFT code projects the states on free atoms' orbitals, made orthogonal by Löwdin's method, and our own script averages over energy, so counts and shares are approximate.", "A shell's centre is the mean energy of the middle 80% of its filled states, over all its element's atoms, and its marks are the means around their 10% and 90% points. Its count includes its share of the bonds, so a formally empty shell has one too.", "Energies are from the Fermi level, and states are counted down to −12 eV, or −17 for Y 4d and S 3p. A shell may have gaps between its marks, so its centre is a mean and needn't be a level. Weight in a distant band can pull a mark far out, and the centre too.", "Densities of states are of both spins, and are converged to about 5%, except beside narrow peaks and in dips. Those at the Fermi level are averaged over about 0.1 eV, so beside a steep edge they take in its tail.", "The rest of the states lies in shells that aren't named, such as most elements' outer s, or in no orbital, as between the atoms. Most metals' empty p shells aren't projected on, so their neighbours' counts and shares take in part of that weight.", "The d shell of Y is wide enough to take in part of the neighbours' states, so its weight in the filled states and at the Fermi level can be too high."], "values": {"filled_shells": {"Y 4d": {"electrons_per_atom": 2.1, "centre_eV": -1.9, "lower_mark_eV": -6.2, "upper_mark_eV": -0.3}, "Cu 3d": {"electrons_per_atom": 9.7, "centre_eV": -3.18, "lower_mark_eV": -3.3, "upper_mark_eV": -3.0}, "S 3p": {"electrons_per_atom": 4.6, "centre_eV": -5.13, "lower_mark_eV": -5.8, "upper_mark_eV": -3.8}}, "states_at_the_fermi_level_per_eV_per_atom": 0.45, "mean_states_per_eV_per_atom_in_ranges_from_the_fermi_level": {"−1.5 to 0 eV": 0.73, "−0.3 to 0 eV": 0.4, "0 to 0.3 eV": 0.69, "0 to 1.5 eV": 0.77}, "shares_at_the_fermi_level_percent": {"Y 4d": 82, "Cu 3d": 3, "S 3p": 2, "the rest": 13}, "states_at_the_fermi_level_per_eV_per_atom_of_its_element": {"Y 4d": 0.62, "Cu 3d": 0.06, "S 3p": 0.042}}, "structure": {"cell": {"a": 8.867, "b": 3.785, "c": 14.55}, "sites": [["Y", "4c", 0.0061, 0.25, 0.1114], ["Y", "4c", 0.1595, 0.25, 0.5566], ["Y", "4c", 0.325, 0.25, 0.791], ["Cu", "4c", 0.3976, 0.25, 0.1997], ["S", "4c", 0.1836, 0.25, 0.9577]], "relaxed_in": "r²SCAN", "starting_structure": "a calculated one from the Alexandria database"}, "ground_state": {"method": "r²SCAN", "program": "our DFT code", "energy_above_hull_meV_per_atom": 59, "magnetic_order": "none"}, "notes_on_the_results": {"notes": ["Within 1.5 eV of the Fermi level the density of states, per eV and atom and averaged over about 0.1 eV, is highest (1.11) at −0.55 eV. It stays above half of that from −1.33 to −0.28 eV. Within 1.5 eV of the Fermi level it is lowest (0.33) at the lower end of that range."]}, "run_times": {"this_property": ["Our DFT code, r²SCAN single point with density of states (20 atoms, 108 k-points, 680-point k-mesh for the density of states): 57 s on 16 vCPUs (AMD EPYC)."]}}